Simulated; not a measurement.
{"molecule": "Ni(C2H4)", "what": "How (ethylene)nickel ionises, takes up an electron and breaks into ions, in the gas", "formula": "C2H4Ni", "ligands": {"C2H4": "ethylene"}, "about": "Each species is calculated as one molecule in vacuum, in its lowest form found. Molecules are chosen to fill series, and some have never been made.", "series": ["The ions of M(C2H4), in the gas", "The ions of NiL (L neutral), in the gas", "The ions of Ni(C2H4)(CO)ₙ, in the gas", "Ions by the loss of C2H4 from M(C2H4), in the gas", "Ions by the loss of L from NiL (L neutral), in the gas", "Ions by the loss of C2H4 from Ni(C2H4)(CO)ₙ, in the gas"], "method": {"program": "PySCF 2.15.1, with density fitting. Our own code converges most of its orbitals, by direct minimisation, moves the atoms, and does some of its sums in a faster order.", "structures": "Relaxed in ωB97X-D3(BJ) and def2-TZVP (def2-SVP on C and H past 12 atoms), with core potentials beyond Kr, and with diffuse s and p functions for an anion. Differences of its forces gave the harmonic vibrations. Hirshfeld's charges and spins rest on spherical, spin-restricted Hartree–Fock atoms in their ground configurations, with fractional fillings.", "search": "A neutral's shapes, conformers and spins were searched with the learned potential OrbMol-v2, and then with DFT. Each ion was relaxed in its likely spins, first in def2-SVP, from the neutral's structure, from forms that the potential proposed and, with up to 8 atoms, from stretched and bent ones. It's the lowest form that any start reached, even if its bonds changed. Other isomers weren't searched for, and may lie lower.", "energies": "Differences of single points on those structures, with all electrons and scalar relativity (X2C), in x2c-TZVPPall with diffuse s, p and d functions (on H, x2c-TZVPall with a diffuse s). Each electronic state is the lowest found in ωB97X-D3(BJ), and the other methods start from it. Open shells are unrestricted, and so is a singlet where that was found to lower it. The main method is ωB97M-V, whose VV10 term is added after convergence, and B2GP-PLYP is a double hybrid. Each species has the spin that is lowest in ωB97M-V, unless all three other functionals put another lower. PBE0, and r²SCAN more so, tend to spread a hole or an extra electron too widely, which makes such ions too stable. An anion counts only if it holds its electron, in ωB97M-V and at its own structure, since the energy of one that doesn't depends on the basis.", "CCSD(T)": "On BHandHLYP's determinant of the same state, in x2c-QZVPPall with diffuse s to f functions (on H, x2c-TZVPPall with diffuse s and p). The empty orbitals are cut to the natural ones with fillings over about 10⁻⁴, and MP2 adds the rest. The valence is correlated, with the outer core of groups 1 to 12 and the filled d shell of groups 13 and 14. It isn't extrapolated to a complete basis.", "shared_terms": "Every method's value includes the same spin–orbit shift, from two-component X2C with Boettger's screening, in a split-valence basis, with 30% exact and 70% non-collinear Slater exchange, whose spin part is scaled where a transition metal's spin would otherwise change. In tests that scaling itself lowered a state by up to 0.14 eV (2% of an ionisation energy), and which states had it isn't recorded. The shift can also miss much of a degenerate level's lowering, which matters most in small radicals of heavy metals. Adiabatic values and thresholds are for 0 K, with the same unscaled zero-point energies. Vertical ones have none. An affinity is positive where the anion lies below the neutral.", "neutrals_whose_search_was_refined_in_PBE0-D3(BJ)_in_dft": ["C2H4"]}, "checks_against_measurements": ["On 24 measured vertical ionisation energies of transition metals' compounds (d⁰ and d¹⁰ halides and oxides, metallocenes and two carbonyls), ωB97M-V is off by a mean of 0.22 eV (2.3%), which passes the limit of 5% that was set beforehand, as do its trends. It had no case like this one, so this counts as unchecked.", "On 23 measured adiabatic ionisation energies of transition metals' compounds (small oxides, carbonyls, Cp compounds and three monofluorides), ωB97M-V is off by a mean of 0.22 eV (2.9%), which passes the limit of 5% that was set beforehand, as do its trends. It had no case like this one, so this counts as unchecked.", "On 36 measured adiabatic electron affinities of transition metals' compounds (mostly oxides and carbonyls, with only two halides), ωB97M-V is off by a mean of 0.20 eV (9.8%), which passes the limit of 12% that was set beforehand, as do its trends. It had no case like this one, so this counts as unchecked.", "On 14 measured vertical detachment energies (two thirds of them of metal halides' closed-shell anions), ωB97M-V is off by a mean of 0.13 eV (2.7%), but that is too few to judge. It gave no value for 1 more. Its mean signed error is -2.0%, and its largest is 0.22 eV. Its differences between related molecules are 17% off, and 5 of the 5 that are clearly not zero have the right sign. The other methods' mean errors are PBE0-D3(BJ) 11.1% on 14, r²SCAN-D4 15.0% on 14, B2GP-PLYP-D3(BJ) 5.4% on 14, CCSD(T) 1.2% on 14.", "On 16 measured thresholds of dissociative ionisation (of halomethanes, three hydrides and three carbonyls), ωB97M-V is off by a mean of 0.25 eV (2.1%), which passes the limit of 3% that was set beforehand, as do its trends. It had no case like this one, so this counts as unchecked.", "Vertical affinities and the other thresholds have no check of their own."], "check_of_the_search": "120 of these molecules, of up to 25 atoms, were drawn at random and calculated again from other starts, with twice the search. Of 63 main-group ones, 59 kept their ionisation energies and adiabatic affinity within 0.05 eV (about 0.5% of an ionisation energy), and in 1 a value changed by over 0.2 eV or only one search found the ion. Of 57 with a transition metal, 54 kept their ionisation energies and adiabatic affinity within 0.05 eV (about 0.5% of an ionisation energy), and in none a value changed by over 0.2 eV or only one search found the ion.", "check_in_a_second_code": "Psi4 1.11 repeated ωB97M-V's single points for 56 small molecules drawn at random, from its own first guess and with no search for the electronic state. Of 99 adiabatic ionisation energies and affinities, 88 agree within 0.02 eV (about 0.2% of an ionisation energy, or 1% of an affinity), and 9 differ by over 0.1 eV. In 8 of those Psi4's total energies are the higher, as they would be if it stopped in a higher state. The median difference is 0.3 meV. ", "doubts": ["Some of these results are doubtful; see the notes after them."], "ionisation": {"vertical_ionisation_energy": {"eV": {"ωB97M-V": 6.67, "PBE0-D3(BJ)": 6.64, "r²SCAN-D4": 7.04, "B2GP-PLYP-D3(BJ)": 7.58, "CCSD(T)": 7.07}, "agreement": "They agree on its sign, and span 0.94 eV (14% of ωB97M-V's).", "of_which_eV": {"spin–orbit": -0.02}}, "adiabatic_ionisation_energy": {"eV": {"ωB97M-V": 6.42, "PBE0-D3(BJ)": 6.49, "r²SCAN-D4": 7.04, "B2GP-PLYP-D3(BJ)": 7.41, "CCSD(T)": 6.97}, "agreement": "They agree on its sign, and span 0.99 eV (15% of ωB97M-V's).", "of_which_eV": {"zero-point": 0.02, "spin–orbit": -0.02}}, "the_ion's_relaxation_from_the_neutral's_structure_in_ωB97M-V_eV": -0.27, "the_orbital_that_is_emptied_in_ωB97M-V": {"percent_on": {"Ni 3d": 86, "Ni 4s": 12}, "rms_radius_Å": 0.9, "without_that_electron_it_is_a": "doublet"}}, "attachment": {"vertical_electron_affinity": {"eV": {"ωB97M-V": 0.09, "PBE0-D3(BJ)": 0.28, "r²SCAN-D4": 0.39, "B2GP-PLYP-D3(BJ)": -0.01, "CCSD(T)": 0.28}, "agreement": "They leave its sign open, as one is within 0.05 eV of zero, and span 0.40 eV (444% of ωB97M-V's).", "of_which_eV": {"spin–orbit": 0.0}}, "adiabatic_electron_affinity": {"eV": {"ωB97M-V": 0.13, "PBE0-D3(BJ)": 0.31, "r²SCAN-D4": 0.42, "B2GP-PLYP-D3(BJ)": -0.01, "CCSD(T)": 0.31}, "agreement": "They leave its sign open, as one is within 0.05 eV of zero, and span 0.43 eV (331% of ωB97M-V's).", "of_which_eV": {"zero-point": 0.03, "spin–orbit": 0.0}}, "anion's_vertical_detachment_energy": {"eV": {"ωB97M-V": 0.11, "PBE0-D3(BJ)": 0.29, "r²SCAN-D4": 0.4, "B2GP-PLYP-D3(BJ)": -0.02, "CCSD(T)": 0.29}, "agreement": "They leave its sign open, as one is within 0.05 eV of zero, and span 0.42 eV (382% of ωB97M-V's).", "of_which_eV": {"spin–orbit": 0.0}}, "the_ion's_relaxation_from_the_neutral's_structure_in_ωB97M-V_eV": 0.0, "the_extra_electron's_orbital_in_the_relaxed_anion_in_ωB97M-V": {"percent_on": {"Ni 4s": 48, "Ni 3d": 6, "C 2p": 4, "beyond the free atoms' filled and partly filled shells": 39}, "rms_radius_Å": 2.9, "without_that_electron_it_is_a": "singlet"}}, "breaking": {"a_threshold_is": "The least energy that an electron has to bring, for two parts at rest in their lowest forms. An ion can appear later than that, since no barrier or rate of breaking is calculated, and attachment happens only at the molecule's resonances, which aren't calculated either. A negative threshold means that the step gives out energy. To break a bond into neutrals or an ion pair, an electron usually has to excite the molecule first, which can take several eV more than the energy given. Only the breaks that are listed were calculated, and another, such as one within a ligand or the loss of H2 or HX, may need less.", "breaks": [{"parts": [{"species": "Ni", "name": "nickel atom", "spins": {"Ni": "triplet", "Ni⁺": "doublet", "Ni⁻": "doublet"}, "in_ωB97M-V_eV": {"adiabatic ionisation energy": 7.5, "adiabatic electron affinity": 1.06}}, {"species": "C2H4", "name": "ethylene", "spins": {"C2H4": "singlet", "C2H4⁺": "doublet"}, "in_ωB97M-V_eV": {"adiabatic ionisation energy": 10.23}, "notes": ["No form of C2H4⁻ was found that holds its electron and lies less than 1 eV above C2H4, in ωB97X-D3(BJ) and without zero-point energy."]}], "thresholds": [{"bond dissociation energy at 0 K": "Ni(C2H4) → Ni + C2H4", "eV": {"ωB97M-V": 1.06, "PBE0-D3(BJ)": 1.03, "r²SCAN-D4": 1.55, "B2GP-PLYP-D3(BJ)": 1.98, "CCSD(T)": 1.63}, "agreement": "They agree on its sign, and span 0.95 eV (90% of ωB97M-V's).", "of_which_eV": {"zero-point": -0.04, "spin–orbit": -0.02}}, {"dissociative ionisation": "e⁻ + Ni(C2H4) → Ni⁺ + C2H4 + 2 e⁻", "eV": {"ωB97M-V": 8.56, "PBE0-D3(BJ)": 8.86, "r²SCAN-D4": 9.83, "B2GP-PLYP-D3(BJ)": 9.63, "CCSD(T)": 9.22}, "agreement": "They agree on its sign, and span 1.27 eV (15% of ωB97M-V's).", "of_which_eV": {"zero-point": -0.04, "spin–orbit": -0.04}, "dissociation_energy_of_Ni(C2H4)⁺_into_these_in_ωB97M-V_eV": 2.15}, {"dissociative ionisation": "e⁻ + Ni(C2H4) → Ni + C2H4⁺ + 2 e⁻", "eV": {"ωB97M-V": 11.29, "PBE0-D3(BJ)": 11.24, "r²SCAN-D4": 11.72, "B2GP-PLYP-D3(BJ)": 12.26, "CCSD(T)": 12.1}, "agreement": "They agree on its sign, and span 1.02 eV (9% of ωB97M-V's).", "of_which_eV": {"zero-point": -0.1, "spin–orbit": -0.02}, "dissociation_energy_of_Ni(C2H4)⁺_into_these_in_ωB97M-V_eV": 4.88}, {"dissociative attachment": "e⁻ + Ni(C2H4) → Ni⁻ + C2H4", "eV": {"ωB97M-V": 0.0, "PBE0-D3(BJ)": 0.03, "r²SCAN-D4": 0.57, "B2GP-PLYP-D3(BJ)": 0.98, "CCSD(T)": 0.45}, "agreement": "They leave its sign open, as one is within 0.05 eV of zero, and span 0.98 eV.", "of_which_eV": {"zero-point": -0.04, "spin–orbit": -0.03}, "dissociation_energy_of_Ni(C2H4)⁻_into_these_in_ωB97M-V_eV": 0.13}, {"ion pair": "e⁻ + Ni(C2H4) → Ni⁻ + C2H4⁺ + e⁻", "eV": {"ωB97M-V": 10.24, "PBE0-D3(BJ)": 10.24, "r²SCAN-D4": 10.74, "B2GP-PLYP-D3(BJ)": 11.26, "CCSD(T)": 10.92}, "agreement": "They agree on its sign, and span 1.02 eV (10% of ωB97M-V's).", "of_which_eV": {"zero-point": -0.1, "spin–orbit": -0.03}}]}], "notes": ["In ωB97M-V the lowest dissociative ionisation here is e⁻ + Ni(C2H4) → Ni⁺ + C2H4 + 2 e⁻, at 8.56 eV. It's the lowest in the other methods too."]}, "structures": [{"species": "Ni(C2H4)", "spin": "singlet", "spins_relaxed": ["singlet", "triplet"], "starts_relaxed": {"by the learned potential": 82, "by DFT": 10}, "in_ωB97X-D3(BJ)": {"parts": [{"part": "Ni", "count": 1, "Hirshfeld_charge_e": 0.13}, {"part": "C2H4", "count": 1, "distances_Å": {"Ni–C": [1.892, 1.892]}, "Hirshfeld_charge_e": -0.13}], "zero_point_energy_eV": 1.438, "harmonic_wavenumbers_cm⁻¹": "495 525 604 797 858 928 983 1209 1221 1455 1537 3104 3115 3173 3194", "atoms_Å": "Ni 0.000 0.000 0.000; C -1.496 0.386 1.092; C -0.378 -0.039 1.853; H -2.325 -0.297 0.913; H -1.768 1.440 1.062; H -0.346 -1.048 2.261; H 0.211 0.689 2.411"}}, {"species": "Ni(C2H4)⁺", "spin": "doublet", "⟨S²⟩_in_ωB97M-V": 0.75, "spins_relaxed": ["doublet", "quartet"], "starts_relaxed": {"by the learned potential": 18, "by DFT": 4}, "in_ωB97X-D3(BJ)": {"parts": [{"part": "Ni", "count": 1, "Hirshfeld_charge_e": 0.65, "Hirshfeld_spin": 0.99}, {"part": "C2H4", "count": 1, "distances_Å": {"Ni–C": [2.108, 2.108]}, "Hirshfeld_charge_e": 0.35, "Hirshfeld_spin": 0.01}], "zero_point_energy_eV": 1.459, "harmonic_wavenumbers_cm⁻¹": "309 311 475 832 1057 1057 1066 1238 1332 1477 1617 3138 3148 3226 3247", "atoms_Å": "Ni 0.000 0.000 0.000; C -1.611 0.407 1.298; C -0.536 0.008 2.039; H -2.382 -0.301 1.004; H -1.824 1.461 1.141; H -0.424 -1.027 2.352; H 0.133 0.736 2.492"}}, {"species": "Ni(C2H4)⁻", "spin": "doublet", "⟨S²⟩_in_ωB97M-V": 0.78, "starts_relaxed": {"by the learned potential": 14, "by DFT": 4}, "in_ωB97X-D3(BJ)": {"parts": [{"part": "Ni", "count": 1, "Hirshfeld_charge_e": -0.55, "Hirshfeld_spin": 0.93}, {"part": "C2H4", "count": 1, "distances_Å": {"Ni–C": [1.903, 1.903]}, "Hirshfeld_charge_e": -0.45, "Hirshfeld_spin": 0.07}], "zero_point_energy_eV": 1.409, "harmonic_wavenumbers_cm⁻¹": "453 505 591 786 795 881 924 1186 1214 1444 1520 3068 3083 3130 3152", "atoms_Å": "Ni 0.000 0.000 0.000; C -1.473 0.359 1.150; C -0.308 -0.028 1.877; H -2.296 -0.346 1.026; H -1.784 1.405 1.135; H -0.241 -1.028 2.309; H 0.271 0.723 2.419"}}], "notes_on_the_results": {"doubts": ["ωB97M-V is 0.80 eV from CCSD(T) for e⁻ + Ni(C2H4) → Ni + C2H4⁺ + 2 e⁻ (and over 0.35 eV for the vertical ionisation energy, the adiabatic ionisation energy and 4 more thresholds), so the main value is unsure.", "CCSD(T) is unsure, since its triples move it by 0.99 eV for e⁻ + Ni(C2H4) → Ni⁺ + C2H4 + 2 e⁻ (and over 0.6 eV for the vertical ionisation energy, the adiabatic ionisation energy and 3 more thresholds).", "In r²SCAN-D4, Ni slid away from the electronic state that it started in.", "Ni(C2H4)⁻ holds its electron so weakly that more diffuse functions might bind it markedly more."]}, "run_times": ["search over shapes, conformers and spins, with the learned potential OrbMol-v2 (7 atoms): 31 s on 4 vCPUs (AMD EPYC).", "ωB97X-D3(BJ) relaxations of a neutral species, with its vibrations, and its single points in four functionals and with spin–orbit coupling, and its ions at that structure, its Hartree–Fock orbitals and its dipole in small fields, in PySCF, 3 runs (1 to 7 atoms): 58 to 562 s each on 4 vCPUs (AMD EPYC).", "CCSD(T) in a quadruple-zeta basis, in PySCF, 6 runs (7 atoms): 70 to 462 s each on 8 vCPUs (AMD EPYC, Intel Xeon).", "search over the ions' shapes, conformers and spins, with the learned potential OrbMol-v2, 2 runs (6 to 7 atoms): 22 to 25 s each on 4 vCPUs (AMD EPYC, Intel Xeon).", "ωB97X-D3(BJ) relaxations of a cation, with its vibrations, and its single points in four functionals and with spin–orbit coupling, in PySCF, 3 runs (1 to 7 atoms): 45 to 327 s each on 4 vCPUs (AMD EPYC).", "ωB97X-D3(BJ) relaxations of an anion, with its vibrations, and its single points in four functionals and with spin–orbit coupling, in PySCF, 2 runs (1 to 7 atoms): 99 to 572 s each on 4 vCPUs (AMD EPYC).", "CCSD(T) in a quadruple-zeta basis, in PySCF, 5 runs (1 to 6 atoms): 15 to 70 s each on 4 vCPUs (AMD EPYC).", "ωB97X-D3(BJ) relaxations of an anion, in PySCF (6 atoms): 246 s on 4 vCPUs (Intel Xeon).", "a repeat of a neutral's Hartree–Fock orbitals, in PySCF (7 atoms): 8 s on 16 vCPUs (AMD EPYC)."]}